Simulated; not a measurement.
{"reaction": "Te(iBu)2 → TeH(iBu) + Me2C=CH2", "what": "β-Hydride elimination from iBu in diisobutyltellurium, in the gas", "ligands": {"iBu": "isobutyl"}, "about": "Each species is calculated as one uncharged molecule in vacuum, in its lowest form found, whatever its form in a real solid, liquid or vapour. Molecules are chosen to fill series, and some have never been made.", "series": ["β-Hydride elimination from iBu in M(iBu)2, in the gas", "β-Hydride elimination from X in TeX2, in the gas"], "method": {"program": "The DFT code, in Gaussian basis sets, with all electrons and scalar relativity (X2C).", "structures": "Shapes, conformers and spins were searched with the learned potential OrbMol-v2. The lowest few of each spin were then relaxed in PBE0-D3(BJ), which also gave the harmonic vibrations. That used x2c-TZVPPall on C and H, and the energies' basis on other atoms.", "energies": "Single points on those structures, each with a search for lower electronic states, in x2c-TZVPPall (quadruple zeta from K on) with added diffuse functions, and with no counterpoise correction. Open shells are unrestricted, and so is a singlet where that lowers it. Each species has the spin that is lowest in ωB97M-V, which is the main method. ωB97M(2) is a double hybrid.", "CCSD(T)": "On restricted Hartree–Fock orbitals, in x2c-TZVPPall, plus MP2's change on going to x2c-QZVPPall with added diffuse functions. Hf to Hg instead have cc-pwCVTZ-PP and cc-pwCVQZ-PP, with core potentials. The valence is correlated, with any shells just under it, and the rest is frozen. It isn't extrapolated to a complete basis.", "thermal_terms": "An ideal gas at 1 bar, of rigid rotors with PBE0-D3(BJ)'s unscaled harmonic vibrations. The entropy of modes under about 100 cm⁻¹ is damped by Grimme's formula. Only one conformer counts, so entropies and free energies of floppy molecules are rough. All the methods share these terms, and the spin–orbit shift.", "charges_and_bond_orders": "Intrinsic charges and spin populations come from the DFT code's own form of intrinsic atomic orbitals, and bond orders are Wiberg–Mayer indices in similar orbitals.", "spin_orbit_coupling": "Its shift is that of self-consistent two-component PBE0, in a triple-zeta basis with spin–orbit core potentials on heavy atoms. A light degenerate radical has its first-order lowering instead, and a free F, Cl or Br atom has its hydride's shift plus that lowering (an atom's from the DFT code's built-in PBE atom)."}, "check_against_measurements": "This kind of step is unchecked, as the check had no such case. On 16 measured enthalpies of reductive elimination (of H2, CH4, SiH4 or a halogen, mostly from groups 13 and 14), ωB97M-V is off by a mean of 11 kJ/mol (3.7%), and passes the marks that were set beforehand.", "check_of_the_search": "Of 139 random reactions that were searched again, with 2.5 times the effort and other random starts, 0 of 263 species and 2 of 32 saddles came out over 4 kJ/mol lower. The largest fall in a barrier was 41 kJ/mol (13%). The reaction enthalpies moved by a mean of 0.1 kJ/mol (0.04%). That leaves out 1 whose repeat hadn't ended.", "products_less_reactants": {"enthalpy_at_298_K_kJ_per_mol": {"ωB97M-V": 78.3, "PBE0-D3(BJ)": 87.6, "r²SCAN-D4": 77.6, "ωB97M(2)": 82.7, "CCSD(T)": 81.4}, "agreement": "The 5 values agree on its sign. They span 10 kJ/mol, or 13% of ωB97M-V's.", "its_parts_kJ_per_mol": {"ωB97M-V electronic energy": 96.1, "spin–orbit shift": 0.1, "PBE0-D3(BJ) zero-point energy": -19.7, "heating to 298 K": 1.8}, "PBE0-D3(BJ)_entropy_at_298_K_J_per_mol_K": 184, "ωB97M-V_Gibbs_energy_at_1_bar_kJ_per_mol": {"298 K": 23, "500 K": -17, "700 K": -57}, "D3(BJ)_dispersion's_part_of_PBE0's_value_kJ_per_mol": 16.7}, "barrier": {"path": "One step, in the reactant's spin, in which a hydrogen moves from the ligand's β carbon to the centre, through a four-membered ring. No other mechanism was searched, and one may be faster.", "no_result": "The learned potential OrbMol-v2 found a saddle point, but neither PBE0-D3(BJ) nor ωB97M-V gave one from it that joins these reactants and products. That doesn't show that there is none."}, "species": [{"species": "Te(iBu)2", "name": "diisobutyltellurium", "formula": "C8H18Te", "spin": "singlet", "starts_relaxed": {"by the learned potential": 32, "by DFT, until clearly higher": 3}, "in_PBE0-D3(BJ)": {"bonds_to_the_centre": [{"ligand": "iBu", "count": 2, "distances_Å": {"Te–C": 2.157}, "bond_order": 0.97, "relaxed_force_constant_N_per_m": 201, "ligand's_intrinsic_charge_e": -0.12}], "angles_degrees": {"C–Te–C": [95]}, "centre's_charge_e": {"intrinsic": 0.24, "Bader": 0.38}, "dipole_moment_D": 1.6, "highest_filled_level_eV": -5.62, "orbital_gap_eV": 5.26, "zero_point_energy_kJ_per_mol": 640.4, "entropy_at_298_K_J_per_mol_K": 473, "strongest_harmonic_infrared_bands_[cm⁻¹,km/mol]": [[1340, 29], [1406, 28], [3036, 101], [3111, 86], [3120, 117]], "atoms_Å": "Te 0.000 0.000 0.000; C 0.201 2.601 -2.410; C 1.138 2.675 -1.216; C 0.539 3.518 -0.102; C 1.564 1.299 -0.721; H -0.744 2.131 -2.123; H 0.638 2.021 -3.227; H -0.025 3.599 -2.790; H 2.064 3.165 -1.546; H 1.221 3.601 0.747; H 0.314 4.527 -0.454; H -0.393 3.072 0.255; H 2.265 1.386 0.109; H 2.059 0.728 -1.509; C 0.669 -2.456 -3.683; C 0.834 -2.026 -2.230; C 0.844 -3.230 -1.304; C -0.264 -1.037 -1.865; H 1.458 -3.151 -3.978; H -0.290 -2.961 -3.829; H 0.701 -1.600 -4.359; H 1.800 -1.516 -2.138; H 1.654 -3.916 -1.561; H -0.098 -3.782 -1.386; H 0.970 -2.927 -0.264; H -1.229 -1.544 -1.777; H -0.370 -0.262 -2.623"}}, {"species": "TeH(iBu)", "name": "hydrido(isobutyl)tellurium", "formula": "C4H10Te", "spin": "singlet", "starts_relaxed": {"by the learned potential": 32, "by DFT, until clearly higher": 3}, "in_PBE0-D3(BJ)": {"bonds_to_the_centre": [{"ligand": "H", "count": 1, "distances_Å": {"Te–H": 1.658}, "bond_order": 0.99, "relaxed_force_constant_N_per_m": 272, "ligand's_intrinsic_charge_e": -0.03}, {"ligand": "iBu", "count": 1, "distances_Å": {"Te–C": 2.161}, "bond_order": 0.98, "relaxed_force_constant_N_per_m": 195, "ligand's_intrinsic_charge_e": -0.09}], "angles_degrees": {"C–Te–H": [94]}, "centre's_charge_e": {"intrinsic": 0.12, "Bader": 0.39}, "dipole_moment_D": 1.53, "highest_filled_level_eV": -6.05, "orbital_gap_eV": 5.43, "zero_point_energy_kJ_per_mol": 337.5, "entropy_at_298_K_J_per_mol_K": 368, "strongest_harmonic_infrared_bands_[cm⁻¹,km/mol]": [[1340, 31], [2149, 44], [3039, 39], [3114, 45], [3122, 50]], "atoms_Å": "Te 0.000 0.000 0.000; H -1.095 -0.739 1.002; C -2.832 -1.221 -1.784; C -2.099 -0.020 -2.356; C -1.059 -0.443 -3.381; C -1.512 0.874 -1.272; H -2.131 -1.897 -1.286; H -3.333 -1.784 -2.574; H -3.586 -0.920 -1.053; H -2.839 0.609 -2.870; H -1.520 -1.012 -4.190; H -0.557 0.422 -3.820; H -0.298 -1.075 -2.917; H -2.281 1.243 -0.595; H -1.011 1.740 -1.707"}}, {"species": "Me2C=CH2", "name": "isobutene", "formula": "C4H8", "smiles": "C=C(C)C", "spin": "singlet"}], "run_times": ["search over shapes, conformers and spins, with the learned potential OrbMol-v2, 3 runs (12 to 27 atoms): 18 to 191 s each on 4 vCPUs (AMD EPYC, Intel Xeon).", "PBE0-D3(BJ) relaxations and vibrations, in the DFT code (27 atoms): 342 s on 16 vCPUs (AMD EPYC).", "single points in four functionals, with PBE0's charges and bond orders, in the DFT code (27 atoms): 102 s on 16 vCPUs (AMD EPYC).", "PBE0-D3(BJ) relaxations and vibrations, in the DFT code (15 atoms): 167 s on 8 vCPUs (AMD EPYC).", "single points in four functionals, with PBE0's charges and bond orders, in the DFT code (15 atoms): 93 s on 8 vCPUs (AMD EPYC).", "PBE0-D3(BJ) relaxations and vibrations, in the DFT code (12 atoms): 16 s on 4 vCPUs (AMD EPYC).", "single points in four functionals, with PBE0's charges and bond orders, in the DFT code (12 atoms): 53 s on 4 vCPUs (AMD EPYC).", "PBE0 single points without and with spin–orbit coupling, in the DFT code (27 atoms): 51 s on 8 vCPUs (Intel Xeon).", "CCSD(T) in a triple-zeta basis, and MP2 in a quadruple-zeta one, in the DFT code (27 atoms): 32 s on one H200.", "PBE0 single points without and with spin–orbit coupling, in the DFT code, 2 runs (12 to 15 atoms): 4 to 15 s each on 4 vCPUs (AMD EPYC).", "CCSD(T) in a triple-zeta basis, and MP2 in a quadruple-zeta one, in the DFT code (15 atoms): 93 s on 16 vCPUs (AMD EPYC).", "CCSD(T) in a triple-zeta basis, and MP2 in a quadruple-zeta one, in the DFT code (12 atoms): 16 s on 8 vCPUs (AMD EPYC).", "search for the saddle point, with the learned potential OrbMol-v2 (27 atoms): 1,166 s on 4 vCPUs (AMD EPYC).", "PBE0-D3(BJ) saddle search and vibrations, in the DFT code (27 atoms): 1,321 s on 16 vCPUs (AMD EPYC).", "ωB97M-V saddle search, relaxations and vibrations, in the DFT code (27 atoms): 1,385 s on 16 vCPUs (AMD EPYC)."]}